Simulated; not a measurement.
{"formula": "Cu3(SeO3)2Cl2", "space_group": "C2/m", "property": "a calculation that gave no result", "of": {"calculation": "magnetocrystalline anisotropy", "settings": {"functional": "r2SCAN", "self-consistent": false}}, "method": {"name": "magnetocrystalline anisotropy, for the crystal as relaxed in r²SCAN+U+rVV10 (U = 3 eV on Cu)", "program": "dft"}, "notes": ["The remaining notes are on the crystal's structure and ground state.", "In our tests on ten oxides and oxychlorides of divalent Cu, the gap in r²SCAN with a U missed measured ones by 0.4 eV on average, and was from 1.0 too narrow to 0.4 too wide.", "r²SCAN+U+rVV10 can choose the wrong magnetic order, or give one to a crystal that really has none."], "structure": {"cell": {"a": 8.951, "b": 6.189, "c": 7.529, "beta": 111.29}, "sites": [["Cu", "2a", 0, 0, 0], ["Cu", "4i", 0.4226, 0, 0.1712], ["Se", "4i", 0.1575, 0, 0.734], ["Cl", "4i", 0.2889, 0, 0.3711], ["O", "4i", 0.3527, 0, 0.8667], ["O", "8j", 0.0812, 0.1912, 0.8506]], "relaxed_in": "r²SCAN+U+rVV10 (U = 3 eV on Cu)", "starting_structure": "a measured one from the Crystallography Open Database"}, "ground_state": {"method": "r²SCAN+U+rVV10", "program": "dft", "energy_above_hull_meV_per_atom": 6, "magnetic_order": "antiferromagnetic"}, "notes_on_the_results": {"notes": ["The anisotropy is not settled, since second variation couldn't be solved, and self-consistent runs alone aren't made for an order of so low a symmetry. The finest k-mesh has 48 points, with a smearing of 0.05 eV."]}, "run_times": {"this_calculation": ["r²SCAN single point with force-theorem magnetic anisotropy, stopped by an error (26 atoms, 24 k-points, spin-polarised): 49 s on 16 vCPUs (AMD EPYC).", "r²SCAN single point (26 atoms, 24 k-points, spin-polarised): 65 s on 4 vCPUs (AMD EPYC).", "r²SCAN single point (26 atoms, 48 k-points, spin-polarised): 29 s on 16 vCPUs (AMD EPYC).", "pymatgen, Ewald sums of magnetic dipoles: 1 s on 4 vCPUs (AMD EPYC).", "Together these used 25 vCPU-minutes."]}}